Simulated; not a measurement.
{"formula": "HgZn3Te4", "space_group": "Pmn2_1", "property": "large polarons", "method": {"name": "r²SCAN+rVV10, by Fröhlich's model and Feynman's solution of it, from the band masses, the Born charges and the vibrations at Γ, with the response to a field in r²SCAN", "program": "dft", "known_error": "In our tests on six simple semiconductors and halides, the electrons' coupling lay within 20% of the value that follows from measurements in five (listed by Devreese, arXiv:cond-mat/0004497) and was half of it in CuCl (whose measured phonon we took from memory), and holes, edges of d or f bands and compounds of Pb, Bi or Po weren't tested."}, "notes": ["Spin–orbit coupling is left out. Where an edge is made of the levels of Hg or Te, other than s levels, it can change that carrier's mass severalfold, and the other values change with the mass.", "Masses are in electron masses, at the polar phonons' energy from each band edge, and α is the Fröhlich coupling. The model leaves out short-range forces, which can trap a carrier whatever its α.", "The remaining notes are on the crystal's structure and ground state.", "Without spin–orbit coupling, a narrow gap in r²SCAN+rVV10 of a compound of Sb, Te, Hg or Tl can be too wide as well as too narrow.", "With spin–orbit coupling a gap in r²SCAN+rVV10 is usually too narrow, so it needn't be nearer the real one than the gap without."], "caution": "Some of these results are doubtful; see the notes after them.", "values": {"electron_frohlich_coupling": 0.278, "electron_polaron_binding_meV": 5.2, "electron_polaron_mass_m_e": 0.096, "hole_frohlich_coupling": 0.607, "hole_polaron_binding_meV": 11, "hole_polaron_mass_m_e": 0.53, "mean_longitudinal_polar_phonon_meV": 18}, "structure": {"cell": {"a": 8.719, "b": 7.549, "c": 7.193}, "sites": [["Hg", "2a", 0, 0.1658, 0], ["Zn", "2a", 0, 0.8273, 0.4953], ["Zn", "4b", 0.2496, 0.335, 0.4935], ["Te", "2a", 0, 0.1617, 0.3906], ["Te", "2a", 0, 0.8155, 0.8617], ["Te", "4b", 0.2388, 0.6594, 0.3604]], "relaxed_in": "r²SCAN+rVV10", "starting_structure": "a calculated one from the Alexandria database"}, "ground_state": {"method": "r²SCAN+rVV10", "program": "dft", "energy_above_hull_meV_per_atom": 9, "magnetic_order": "none"}, "notes_on_the_results": {"notes": ["ε∞ is 8.55 and ε₀ is 11.9, and 1/ε∞ − 1/ε₀, as a mean over directions, is 0.0329. The longitudinal polar modes that screen most lie between 6 and 25 meV. One mean stands for them only roughly.", "Electrons, at Γ: the conductivity mass is 0.092, and α uses ⟨√m⟩² = 0.090. Summed over the polar modes, α is 0.28, and with a mean phonon of 18 meV the length √(ħ/2mω) is 47.8 Å. The polaron is bound by 5.2 meV, and its mass is 0.096.", "Holes, at Γ: the conductivity mass is 0.46, and α uses ⟨√m⟩² = 0.43, over 2 bands. Summed over the polar modes, α is 0.61, and with a mean phonon of 19 meV the length √(ħ/2mω) is 21.8 Å. The polaron is bound by 11.4 meV, and its mass is 0.53. With the band's anisotropy, the coupling adds to the polaron's mass, to first order, as α = 0.83 would in a round band. By direction and band, the masses run from about 0.082 to 1.1 or more, so one mass stands for them only roughly.", "Each band within 0.12 eV of an edge is calculated out to 0.4 Å⁻¹ from it, and interpolated smoothly between the calculated directions. The conductivity mass is from the carriers' mean squared speed in those bands, by Boltzmann's weights. Their kT is set to two fifths of the phonons' energy, so that a parabolic band's current would be carried at that energy.", "For the coupling and the range of masses, a band is taken as a parabola in each direction, which understates α and the polaron's mass where it flattens further out. Where it doesn't reach the phonons' energy, the parabola is fitted where it comes nearest to that, and is rough. In the coupling, a split-off band counts by its Boltzmann factor at 300 K, or is left out if it's over 0.04 eV away and flat in some direction. A polaron's mass is the conductivity mass times the factor that Feynman's whole solution gives for the ellipsoid that best fits its band.", "With so narrow a calculated gap, ε∞ and a light band's mass can be far off, and the polarons' values with them."]}, "run_times": {"this_property": ["r²SCAN+rVV10 finite-difference Γ-point phonons with their ground state (16 atoms, 48 k-points): 4.8 min on 16 vCPUs (AMD EPYC).", "r²SCAN DFPT permittivity and Born charges with their ground state (16 atoms, 48 k-points, 180-point k-mesh for the density and further k-points of its own for the field's response): 12 s on one H100 GPU.", "r²SCAN+rVV10 single point with band energies (16 atoms, 24 k-points, bands at 56 k-points): 32 s on 16 vCPUs (AMD EPYC).", "Together these used 85 vCPU-minutes and 12 s of an H100."]}}